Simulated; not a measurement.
{"formula": "Sr6Zn2N", "space_group": "P2_1/c", "property": "surface energy and work function", "of": {"face": "(0 0 1)", "termination": "half a plane of Zn, with Sr at 0.18 Å beneath it as cut"}, "method": {"name": "r²SCAN on a slab", "program": "dft", "known_error": "In our r²SCAN tests on four faces of Fe and Ni, work functions were 0.25 to 1.0 eV too low, and Fe's mean surface energy matched measurement; other magnets' are untested."}, "notes": ["The slab was started in the crystal's magnetic order, and no other was tried at the face.", "The surface stress is rough: in our test on one face of a metal, it went from 0.8 to 1.9 N/m with the mesh and the thickness.", "The cut leaves half of one plane on each side, and a face that ends in a whole plane can have very different values.", "The cut breaks 13.4 Sr–Zn (3.29 to 3.67 Å) bonds per nm², for the two new faces together.", "The slab is bare and stoichiometric. A learned potential (PET-OMat) chose its cut and starting positions, from which r²SCAN relaxed it, with its middle held. A reconstruction may have been missed, and no other thickness was tried.", "The remaining notes are on the crystal's structure and ground state.", "r²SCAN can give a metal moments that are too large, or that the real one lacks, and can choose the wrong order."], "caution": "Some of these results are doubtful; see the notes after them.", "structure": {"cell": {"a": 7.446, "b": 8.021, "c": 12.722, "beta": 123.44}, "sites": [["Sr", "4e", 0.1251, 0.0259, 0.2331], ["Sr", "4e", 0.2158, 0.718, 0.0523], ["Sr", "4e", 0.3388, 0.1724, 0.0499], ["Zn", "4e", 0.2848, 0.087, 0.7502], ["N", "2a", 0, 0, 0]], "relaxed_in": "r²SCAN", "starting_structure": "a calculated one from the Alexandria database", "slab": {"atoms": 36, "thickness_A": 10.6, "surface_cell": {"a": 8.02, "b": 14.89, "gamma": 90.0}}}, "values": {"surface_energy_J_per_m2": 0.6, "work_function_eV": 2.71, "tensile_surface_stress_averaged_over_directions_N_per_m": 0.7, "outer_atoms_move_out_from_slab_middle_A": {"Zn": -0.88}}, "ground_state": {"method": "r²SCAN", "program": "dft", "energy_above_hull_meV_per_atom": 14, "magnetic_order": "antiferromagnetic"}, "notes_on_the_results": {"notes": ["Relaxing moves Zn atoms by up to 2.4 Å, so the values are of a face that has rearranged, and may no longer end as it was cut.", "Another cut of this face gives 0.51 J/m², as the mean of its two sides.", "Another cut of this face gives 0.57 J/m², as the mean of its two sides."]}, "run_times": {"this_property": ["The learned potential PET-OMat, first guess at the structure, which DFT may not use (36 atoms): 12 s on 4 vCPUs (AMD EPYC).", "The learned potential PET-OMat, screening and relaxations of candidate slabs, 4 runs: from 72 s (at most 96 atoms, 1 face) to 4.9 min (at most 96 atoms, 8 faces) on 16 vCPUs (AMD EPYC), summing to 12 min.", "r²SCAN relaxation in a fixed cell, 6 runs (spin-polarised, cell with vacuum): from 3.5 min to 33 min (both of those: 36 atoms, 15 k-points, 5 steps) on 16 vCPUs, summing to 81 min.", "r²SCAN single point, 7 runs (36 atoms, spin-polarised): from 3.3 min to 21 min (both of those: 28 k-points, cell with vacuum) on 16 vCPUs, summing to 55 min.", "r²SCAN single point, 2 runs (72 atoms, 25 k-points, spin-polarised, cell with vacuum): 10 min each on 32 vCPUs.", "Together these used 51 vCPU-hours.", "These runs were for 6 cuts of its faces together."]}}